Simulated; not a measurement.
{"material": "Pd(111) on TiO₂(101) (anatase structure)", "family": "metal films on oxides and halides", "design": {"metal": "Pd(111)", "substrate": "anatase(101)"}, "interface": "Pd(111) on TiO₂(101) (anatase structure)", "metal_structure": "fcc", "model": "A clean film on a clean face, at 0 K. It is strained to a common cell with at least six of its atoms to a layer, and never to a smaller one or a multiple of that, even where the two lattices match, so it usually meets the face at many different sites. The work of adhesion is the work to part them, or twice the metal's surface energy if that is less. The contact angle follows from it by the Young–Dupré equation.", "method": "r²SCAN+rVV10 with PAW at 450 eV, in the DFT code. The learned potential PET-MAD searched for the face's reconstruction and the film's placing, and DFT relaxed the lowest that it found, with the ceramic's lower half held and the film's outer layers rigid. There is no dipole correction. Each material's crystal and surface energy, and an insulator's band edges, were calculated once beforehand, and aren't among this design's timed runs.", "check_against_measurements": {"summary": "The work of adhesion was compared with published wetting, mostly read at second hand (Harding 1970, Ogino 1973, Li 1992, Gladkikh 2015, and others). Nearly all is of liquid drops, whose works were divided by 0.78, the median ratio of the liquids' measured tensions to the calculated surface energies. On 46 pairs, changes were 0.73 J/m² off, against 0.84 for predicting none, but changes of substrate alone were no better than predicting none, and Fe, Co and Ni on silica came out about 1 J/m² too low. So the least change is supported only for a change of metal. A single contact angle, fitted to all pairs, does better, at 0.60. Pairs that reacted in the laboratory were left out, though some are allowed here, such as Ti on MgO. The angle was not scored, and the height and the barrier are unchecked. Three pairs that were found later, on Y₂O₃ and BaTiO₃, were missed by 0.4 to 0.6 J/m², and leave those figures nearly as they are. Only 16 of the listed crystals were compared, so the rest are unchecked, as are films of Sb, Bi and compounds.", "properties": {"work of adhesion": {"bar": "missed, with an error in a change of 0.73 J/m² where at most 0.45 was allowed, and 73% of signs right where 80% were needed", "least_change_taken_as_resolved": "0.8 J/m²"}}, "failed": {"a work of adhesion's change between two substrates": "an error in a change of 0.68 J/m², against a bar of 0.45 and 0.60 for predicting no change"}}, "warnings": ["A barrier below about 1 eV may be no barrier at all, since r²SCAN's Fermi level stops near its own conduction edge, which lies up to 0.8 eV below HSE06's.", "There is no Hubbard U, and no spin unless the metal is a magnet, so electrons that pass to the oxide's cations are poorly described."], "work_of_adhesion_J_per_m2": 0.93, "work_to_part_J_per_m2": 0.93, "work_to_part_before_sides_relax_J_per_m2": 1.11, "work_to_part_by_PET_MAD_J_per_m2": 0.6, "contact_angle_degrees": 120, "metal_surface_energy_J_per_m2": 1.89, "ceramic_surface_energy_mean_of_both_faces_J_per_m2": 0.91, "first_layer_above_highest_ceramic_atom_angstrom": 1.99, "first_layer_to_nearest_ceramic_atom": {"Pd–O": {"least_angstrom": 2.11, "mean_angstrom": 2.61}, "Pd–Ti": {"least_angstrom": 2.75, "mean_angstrom": 3.27}}, "area_angstrom2": 77.4, "film_principal_strains": [0.0001, -0.0167], "angle_as_laid_between_film_shortest_in_plane_bond_and_face_shortest_repeat_degrees": 9.1, "k_mesh": [5, 2, 1], "electron_barrier_with_HSE06_edges_eV": 0.45, "ceramic_HSE06_gap_on_its_mesh_eV": 3.67, "barrier_range_over_the_middle_atoms_eV": 0.16, "barrier_definition": "The bulk's HSE06 conduction edge, lined up on the electrostatic potential at the slab's middle atoms, less the slab's r²SCAN+rVV10 Fermi level. The range is the span of those atoms' line-ups. That span is between single sites of a thin, relaxed slab, and isn't the mean's error. In 101 test designs the innermost atoms alone moved the mean by at most about 0.25 eV.", "bulk_HSE06_and_r2SCAN_edges_seconds_on_16_CPUs": 140, "structure_relaxed_by_PET_MAD": {"cell_angstrom": [[-4.156, 3.543, 0.0], [-9.377, -10.629, 0.0], [0.0, 0.0, 29.111]], "elements": ["O", "O", "O", "O", "Ti", "Ti", "Ti", "Ti", "O", "O", "O", "O", "O", "O", "O", "O", "Ti", "Ti", "Ti", "Ti", "O", "O", "O", "O", "O", "O", "O", "O", "Ti", "Ti", "Ti", "Ti", "O", "O", "O", "O", "O", "O", "O", "O", "Ti", "Ti", "Ti", "Ti", "O", "O", "O", "O", "O", "O", "O", "O", "Ti", "Ti", "Ti", "Ti", "O", "O", "O", "O", "O", "O", "O", "O", "Ti", "Ti", "Ti", "Ti", "O", "O", "O", "O", "Pd", "Pd", "Pd", "Pd", "Pd", "Pd", "Pd", "Pd", "Pd", "Pd", "Pd", "Pd", "Pd", "Pd", "Pd", "Pd", "Pd", "Pd", "Pd", "Pd", "Pd", "Pd", "Pd", "Pd", "Pd", "Pd", "Pd", "Pd", "Pd", "Pd", "Pd", "Pd", "Pd", "Pd", "Pd", "Pd", "Pd", "Pd", "Pd", "Pd", "Pd", "Pd", "Pd", "Pd", "Pd", "Pd", "Pd", "Pd"], "positions_angstrom": [[-8.068, -5.076, 5.5], [-6.762, -1.533, 5.5], [-9.373, -8.618, 5.5], [-5.457, 2.01, 5.5], [-9.578, -4.518, 6.312], [-4.117, -4.518, 6.312], [-10.883, -8.061, 6.312], [-2.812, -0.976, 6.312], [-10.72, -6.11, 6.119], [-9.415, -2.567, 6.119], [-2.648, 0.976, 6.119], [-3.954, -2.567, 6.119], [-7.262, -7.383, 6.902], [-5.957, -3.84, 6.902], [-12.723, -7.383, 6.902], [-4.652, -0.298, 6.902], [-8.262, -9.027, 6.95], [-6.956, -5.484, 6.95], [-4.346, 1.602, 6.95], [-5.651, -1.941, 6.95], [-8.734, -4.829, 7.853], [-7.429, -1.286, 7.853], [-10.04, -8.372, 7.853], [-1.968, -1.286, 7.853], [-12.087, -5.606, 8.957], [-6.627, -5.606, 8.957], [-4.016, 1.48, 8.957], [-5.321, -2.063, 8.957], [-8.311, -4.986, 9.723], [-7.006, -1.443, 9.723], [-9.616, -8.528, 9.723], [-1.545, -1.443, 9.723], [-9.312, -6.629, 9.87], [-8.007, -3.086, 9.87], [-1.241, 0.457, 9.87], [-6.702, 0.457, 9.87], [-10.066, -4.339, 10.405], [-4.602, -4.339, 10.427], [-11.366, -7.883, 10.417], [-3.298, -0.796, 10.409], [-11.086, -5.974, 10.502], [-5.628, -5.977, 10.515], [-3.023, 1.112, 10.506], [-4.32, -2.431, 10.508], [-8.593, -8.909, 11.336], [-7.302, -5.364, 11.326], [-4.681, 1.721, 11.332], [-5.989, -1.808, 11.319], [-10.648, -6.119, 12.45], [-9.392, -2.603, 12.468], [-2.602, 0.949, 12.456], [-3.914, -2.555, 12.466], [-8.244, -9.047, 13.289], [-6.971, -5.465, 13.284], [-4.342, 1.583, 13.309], [-5.689, -1.927, 13.272], [-7.937, -7.139, 13.404], [-6.71, -3.549, 13.335], [-13.424, -7.139, 13.367], [-5.391, -0.02, 13.376], [-8.689, -4.852, 14.113], [-7.393, -1.284, 14.128], [-9.958, -8.41, 14.099], [-1.913, -1.303, 14.143], [-9.755, -6.476, 13.991], [-8.478, -2.9, 14.029], [-1.685, 0.624, 13.986], [-3.034, -2.889, 14.023], [-11.35, -5.961, 14.813], [-5.894, -5.756, 14.803], [-3.274, 1.197, 14.815], [-4.658, -2.338, 14.796], [-11.141, -6.782, 16.809], [-13.23, -5.025, 16.792], [-13.753, -7.677, 16.842], [-14.253, -10.347, 16.833], [-15.832, -5.908, 16.798], [-16.308, -8.587, 16.821], [-16.816, -11.27, 16.774], [-17.35, -13.921, 16.803], [-18.896, -9.481, 16.787], [-19.437, -12.156, 16.806], [-10.583, -4.153, 16.864], [-12.676, -2.389, 16.812], [-10.054, -5.64, 19.117], [-12.146, -3.869, 19.101], [-12.682, -6.512, 19.111], [-13.202, -9.176, 19.131], [-14.764, -4.736, 19.047], [-15.275, -7.396, 19.1], [-15.787, -10.084, 19.092], [-16.27, -12.748, 19.066], [-17.854, -8.308, 19.106], [-18.37, -10.986, 19.069], [-18.886, -13.629, 19.118], [-20.962, -11.853, 19.103], [-8.993, -4.475, 21.364], [-11.071, -2.704, 21.364], [-11.595, -5.361, 21.364], [-12.119, -8.018, 21.364], [-13.673, -3.589, 21.364], [-14.197, -6.247, 21.364], [-14.721, -8.904, 21.364], [-15.244, -11.561, 21.364], [-16.798, -7.132, 21.364], [-17.322, -9.79, 21.364], [-17.846, -12.447, 21.364], [-19.924, -10.675, 21.364], [-11.077, -6.837, 23.611], [-13.155, -5.066, 23.611], [-13.679, -7.723, 23.611], [-14.203, -10.38, 23.611], [-15.756, -5.951, 23.611], [-16.28, -8.609, 23.611], [-16.804, -11.266, 23.611], [-17.328, -13.923, 23.611], [-18.882, -9.494, 23.611], [-19.406, -12.151, 23.611], [-10.553, -4.18, 23.611], [-12.631, -2.408, 23.611]]}, "structure_relaxed_by_DFT": {"cell_angstrom": [[-4.156, 3.543, 0.0], [-9.377, -10.629, 0.0], [0.0, 0.0, 29.111]], "elements": ["O", "O", "O", "O", "Ti", "Ti", "Ti", "Ti", "O", "O", "O", "O", "O", "O", "O", "O", "Ti", "Ti", "Ti", "Ti", "O", "O", "O", "O", "O", "O", "O", "O", "Ti", "Ti", "Ti", "Ti", "O", "O", "O", "O", "O", "O", "O", "O", "Ti", "Ti", "Ti", "Ti", "O", "O", "O", "O", "O", "O", "O", "O", "Ti", "Ti", "Ti", "Ti", "O", "O", "O", "O", "O", "O", "O", "O", "Ti", "Ti", "Ti", "Ti", "O", "O", "O", "O", "Pd", "Pd", "Pd", "Pd", "Pd", "Pd", "Pd", "Pd", "Pd", "Pd", "Pd", "Pd", "Pd", "Pd", "Pd", "Pd", "Pd", "Pd", "Pd", "Pd", "Pd", "Pd", "Pd", "Pd", "Pd", "Pd", "Pd", "Pd", "Pd", "Pd", "Pd", "Pd", "Pd", "Pd", "Pd", "Pd", "Pd", "Pd", "Pd", "Pd", "Pd", "Pd", "Pd", "Pd", "Pd", "Pd", "Pd", "Pd"], "positions_angstrom": [[-8.068, -5.076, 5.5], [-6.762, -1.533, 5.5], [-9.373, -8.618, 5.5], [-5.457, 2.01, 5.5], [-9.578, -4.518, 6.312], [-4.117, -4.518, 6.312], [-10.883, -8.061, 6.312], [-2.812, -0.976, 6.312], [-10.72, -6.11, 6.119], [-9.415, -2.567, 6.119], [-2.648, 0.976, 6.119], [-3.954, -2.567, 6.119], [-7.262, -7.383, 6.902], [-5.957, -3.84, 6.902], [-12.723, -7.383, 6.902], [-4.652, -0.298, 6.902], [-8.262, -9.027, 6.95], [-6.956, -5.484, 6.95], [-4.346, 1.602, 6.95], [-5.651, -1.941, 6.95], [-8.734, -4.829, 7.853], [-7.429, -1.286, 7.853], [-10.04, -8.372, 7.853], [-1.968, -1.286, 7.853], [-12.087, -5.606, 8.957], [-6.627, -5.606, 8.957], [-4.016, 1.48, 8.957], [-5.321, -2.063, 8.957], [-8.311, -4.986, 9.723], [-7.006, -1.443, 9.723], [-9.616, -8.528, 9.723], [-1.545, -1.443, 9.723], [-9.312, -6.629, 9.87], [-8.007, -3.086, 9.87], [-1.241, 0.457, 9.87], [-6.702, 0.457, 9.87], [-10.071, -4.339, 10.407], [-4.602, -4.339, 10.435], [-11.37, -7.884, 10.412], [-3.298, -0.796, 10.409], [-11.084, -5.972, 10.52], [-5.624, -5.98, 10.544], [-3.016, 1.112, 10.52], [-4.315, -2.434, 10.533], [-8.601, -8.905, 11.328], [-7.313, -5.354, 11.317], [-4.692, 1.721, 11.325], [-5.996, -1.8, 11.315], [-10.656, -6.131, 12.446], [-9.414, -2.609, 12.471], [-2.608, 0.96, 12.447], [-3.924, -2.546, 12.468], [-8.234, -9.046, 13.279], [-6.958, -5.464, 13.264], [-4.344, 1.591, 13.284], [-5.696, -1.918, 13.258], [-7.943, -7.14, 13.393], [-6.722, -3.548, 13.324], [-13.429, -7.136, 13.358], [-5.396, -0.015, 13.384], [-8.699, -4.858, 14.101], [-7.407, -1.282, 14.098], [-9.954, -8.413, 14.106], [-1.922, -1.294, 14.123], [-9.745, -6.48, 14.0], [-8.472, -2.917, 14.066], [-1.687, 0.623, 13.993], [-3.041, -2.888, 14.05], [-11.351, -5.95, 14.796], [-5.907, -5.747, 14.792], [-3.276, 1.201, 14.794], [-4.678, -2.337, 14.783], [-11.189, -6.749, 16.79], [-13.275, -4.996, 16.793], [-13.785, -7.658, 16.828], [-14.273, -10.345, 16.824], [-15.869, -5.895, 16.767], [-16.326, -8.59, 16.793], [-16.835, -11.246, 16.751], [-17.394, -13.888, 16.752], [-18.923, -9.469, 16.772], [-19.478, -12.13, 16.784], [-10.641, -4.114, 16.838], [-12.737, -2.352, 16.778], [-10.071, -5.63, 19.085], [-12.162, -3.857, 19.073], [-12.686, -6.503, 19.081], [-13.209, -9.172, 19.094], [-14.779, -4.734, 19.033], [-15.287, -7.392, 19.071], [-15.802, -10.075, 19.069], [-16.293, -12.734, 19.039], [-17.868, -8.3, 19.082], [-18.392, -10.97, 19.048], [-18.907, -13.615, 19.087], [-20.986, -11.841, 19.061], [-8.995, -4.475, 21.326], [-11.073, -2.704, 21.326], [-11.597, -5.361, 21.326], [-12.121, -8.018, 21.326], [-13.675, -3.589, 21.326], [-14.199, -6.246, 21.326], [-14.723, -8.904, 21.326], [-15.246, -11.561, 21.326], [-16.8, -7.132, 21.326], [-17.324, -9.789, 21.326], [-17.848, -12.446, 21.326], [-19.926, -10.675, 21.326], [-11.079, -6.837, 23.573], [-13.157, -5.066, 23.573], [-13.681, -7.723, 23.573], [-14.205, -10.38, 23.573], [-15.758, -5.951, 23.573], [-16.282, -8.608, 23.573], [-16.806, -11.266, 23.573], [-17.33, -13.923, 23.573], [-18.884, -9.494, 23.573], [-19.408, -12.151, 23.573], [-10.555, -4.18, 23.573], [-12.633, -2.408, 23.573]]}, "run_times": ["search of a film's placings with PET-MAD (120 atoms): 96 s on 16 vCPUs (AMD EPYC).", "r²SCAN+rVV10 relaxation of a slab, 5 runs (48 to 120 atoms): 61 to 413 s each on 16 vCPUs (AMD EPYC, Intel Xeon).", "r²SCAN+rVV10 levels of a slab (120 atoms): 107 s on 16 vCPUs (AMD EPYC)."]}